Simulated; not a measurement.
{"formula": "PtAg3Au12", "space_group": "P4/mmm", "property": "electric field gradients and quadrupole couplings", "method": {"name": "r²SCAN", "program": "dft", "known_error": "These runs use's own PAW data, which differ from the ground state's."}, "notes": ["The gradients are for atoms at rest. Vzz is the tensor's principal value of largest size. A coupling is the size of eQVzz/h, for the isotope's tabulated quadrupole moment Q (Stone, IAEA, INDC(NDS)-0833, 2021). A site's number counts its element's sites in the structure's order.", "Spin–orbit coupling is left out, which can move the gradients at and beside Pt and Au. In our tests it moved some heavy elements' by next to nothing, and Bi's in Bi₂Se₃ by over half."], "caution": "Some of these results are doubtful; see the notes after them.", "values": {"sites": {"Pt": {"Vzz_1e21_V_per_m2": null}, "Ag1": {"Vzz_1e21_V_per_m2": null}, "Ag2": {"Vzz_1e21_V_per_m2": -0.11, "asymmetry": 0.0}, "Au1": {"Vzz_1e21_V_per_m2": 6.63, "asymmetry": 0.0, "Vzz_axis": "along c", "isotope": "197Au", "quadrupole_coupling_size_MHz": 87.7, "highest_NQR_line_MHz": 43.9}, "Au2": {"Vzz_1e21_V_per_m2": -4.14, "asymmetry": 0.0, "Vzz_axis": "along c", "isotope": "197Au", "quadrupole_coupling_size_MHz": 54.8, "highest_NQR_line_MHz": 27.4}, "Au3": {"Vzz_1e21_V_per_m2": -3.48, "asymmetry": 0.0, "Vzz_axis": "along c", "isotope": "197Au", "quadrupole_coupling_size_MHz": 46.0, "highest_NQR_line_MHz": 23.0}, "Au4": {"Vzz_1e21_V_per_m2": -1.75, "asymmetry": 0.93, "Vzz_axis": "at right angles to c", "isotope": "197Au", "quadrupole_coupling_size_MHz": 23.2, "highest_NQR_line_MHz": 13.2}, "Au5": {"Vzz_1e21_V_per_m2": -4.13, "asymmetry": 0.11, "Vzz_axis": "at right angles to c", "isotope": "197Au", "quadrupole_coupling_size_MHz": 54.6, "highest_NQR_line_MHz": 27.4}}}, "structure": {"cell": {"a": 4.112, "c": 16.375}, "sites": [["Pt", "1a", 0, 0, 0], ["Ag", "1b", 0, 0, 0.5], ["Ag", "2g", 0, 0, 0.2475], ["Au", "1c", 0.5, 0.5, 0], ["Au", "1d", 0.5, 0.5, 0.5], ["Au", "2h", 0.5, 0.5, 0.2484], ["Au", "4i", 0, 0.5, 0.1227], ["Au", "4i", 0, 0.5, 0.374]], "relaxed_in": "r²SCAN", "starting_structure": "a calculated one from the Alexandria database"}, "ground_state": {"method": "r²SCAN", "program": "dft", "energy_above_hull_meV_per_atom": 9, "magnetic_order": "none"}, "notes_on_the_results": {"notes": ["In 10²¹ V/m², Vzz comes out as +0.22 (asymmetry 0.00) at Pt and −0.09 (asymmetry 0.00) at Ag1. That isn't given as a value, since it changes much with the k-points.", "At Au2, a coarser mesh of k-points changes the gradient by 12%.", "At Au3, a coarser mesh of k-points changes the gradient by 7%.", "At Au4, a coarser mesh of k-points changes the gradient by 8%.", "At Au5, a coarser mesh of k-points changes the gradient by 5%.", "By Löwdin's projections in the DFT code, Au1's d orbitals hold 9.74 electrons, and dxy + dx²−y² − (dxz + dyz)/2 − dz² is −0.01, with z along the axis of Vzz; Au2's d orbitals hold 9.79 electrons, and dxy + dx²−y² − (dxz + dyz)/2 − dz² is +0.01, with z along the axis of Vzz; Au5's d orbitals hold 9.78 electrons, and dxy + dx²−y² − (dxz + dyz)/2 − dz² is +0.01, with z along the axis of Vzz. These counts move charge from anions to cations, so they compare only between sites with like neighbours, and to about 0.03 electron. A positive imbalance makes Vzz more positive, but uneven p orbitals, which aren't counted, often outweigh it.", "The gradient at Au1, Au2, Au3, Au4 and Au5 is less sure than the known error says. Those of linear gold(I) were 11 to 38% too small, and those of square-planar gold(III) up to 1.9 mm/s off, most of all where the measured one is near zero.", "At Ag2, a coarser mesh of k-points may change the gradient by up to a quarter, or by 0.04 × 10²¹ V/m² where it is small.", "Where the asymmetry is near 1, Vzz's sign and axis say little."]}, "run_times": {"this_property": ["r²SCAN single point with electric field gradients (16 atoms, 676 k-points): 63 s on 4 vCPUs (Intel Xeon).", "r²SCAN single point with electric field gradients on a coarser k-mesh as a check (16 atoms, 324 k-points): 70 s on 4 vCPUs (Intel Xeon).", "r²SCAN single point (16 atoms, 768 k-points): 45 s on 16 vCPUs (Intel Xeon).", "Together these used 21 vCPU-minutes."]}}